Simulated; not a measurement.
{"formula": "ScNiZnAl", "space_group": "F-43m", "property": "optical response and colour of a metal", "method": {"name": "r²SCAN", "program": "dft", "known_error": "In our tests on 21 metals, its reflectance near 633 nm missed the measured one by 4 percentage points in the median, but by 19 to 28 in copper, TiN and AuAl₂, and in an earlier test by 38 in VN."}, "notes": ["The spectrum is that of independent particles, without local fields or spin–orbit coupling. The free electrons' damping isn't calculated, but taken as 0.1 eV. The transitions between bands are smeared by 0.1 eV, and their lifetimes, which would smooth peaks and dips, are left out.", "A reflectance is a flat surface's at normal incidence, and the colour is that of its mirror reflection in daylight. They and ε are means over polarisations. The film is free-standing and has that mean ε, and the sunlight is AM1.5G. The sphere is far smaller than the wavelength, and a value for a range is a mean over photon energy. The dip is the lowest clear local minimum from 390 to 750 nm, and its place is only rough.", "The lowest plasmon is taken as the first energy at which ε₁ rises through zero with an ε₂ under 2, or under 5 if that zero is sharp. The strongest peak of energy loss can lie far higher. Over 8 eV ε₁ often grazes zero, so the plasmon can be many eV wide, and another zero could have counted. Its energy hasn't been tested against measurement."], "structure": {"cell": {"a": 6.162}, "sites": [["Sc", "4a", 0, 0, 0], ["Ni", "4c", 0.25, 0.25, 0.25], ["Zn", "4d", 0.75, 0.75, 0.75], ["Al", "4b", 0.5, 0.5, 0.5]], "relaxed_in": "r²SCAN", "starting_structure": "a calculated one from the Alexandria database"}, "values": {"unscreened_plasma_energy_of_free_electrons_eV": 4.17, "lowest_plasmon_eV": 14.98, "interband_onset_eV": null, "reflectance_percent": {"450 nm": 39, "550 nm": 42, "633 nm": 52, "650 nm": 54}, "permittivity_at_633_nm": {"ε1": -2.5, "ε2": 15}, "dip_in_reflectance": {"wavelength_nm": 450, "reflectance_percent": 39}, "interband_ε2": {"0.5 eV": 5.0, "0.75 eV": 30, "1 eV": 44, "1.25 eV": 36, "1.5 eV": 27, "2 eV": 14, "3 eV": 14, "5 eV": 11}, "plasmonic_quality_−ε1/ε2_at_633_nm": 0.17, "colour_CIELAB": {"L*": 72, "a*": 6, "b*": 5, "C*": 8}, "sunlight_absorbed_by_an_opaque_piece_percent": 46, "daylight_through_a_10_nm_film_percent": 35, "absorption_of_a_small_sphere_in_water_um2_per_um3": {"400 to 700 nm": 16, "700 to 1350 nm": 4.8}, "mean_interband_ε2_from_800_to_2500_nm": 31}, "ground_state": {"method": "r²SCAN", "program": "dft", "energy_above_hull_meV_per_atom": 63, "magnetic_order": "none"}, "notes_on_the_results": {"notes": ["The mean ε₁ first rises through zero at 0.56 eV, but with an ε₂ of 21 that is too damped to count as a plasmon. The lowest zero that is sharp, or has little loss, is the plasmon at 14.98 eV.", "Up to 8 eV, the mean ε₂ of the transitions between bands has local peaks of 43 at 1.1 eV and 17 at 4.0 eV. It is already over 1 at 0.3 eV, the lowest energy that is looked at, so no onset is given. A clear window, in which it stays under 1 just above the plasmon, is looked for only where the plasmon lies under 5 eV.", "Between 0.5 and 5 eV, a small sphere of it in water absorbs with its most prominent peak at 2.20 eV, where its cross-section for each volume is 18 μm² per μm³ and ε is 0.40 + 12i. By 5 eV that cross-section has risen further, to 49. The sphere's plasmon needs ε₁ near −3.5 and a small ε₂."]}, "run_times": {"this_property": ["r²SCAN single point with independent-particle optics (4 atoms, 1,024 k-points, 52 bands, k·p interpolation between the k-points): 25 s on 4 vCPUs (AMD EPYC)."]}}